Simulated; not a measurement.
{"formula": "MgCd7O8", "space_group": "P3m1", "property": "self-trapping of a carrier as a small polaron", "of": {"carrier": "hole"}, "method": {"name": "r²SCAN supercell at one k-point, searched from several distortions in PBEsol, with the carrier's self-interaction avoided by taking its energy from an orbital of the distorted, neutral cell and its forces from a run with a twentieth of it", "program": "VASP 6.6.1, with our DFT code for the permittivities", "known_error": "In 34 cases in oxides and halides, of which only three were free holes, it agreed with measurement on whether a carrier traps itself."}, "notes": ["Only a few of the crystal's bonds and sites were distorted, so a trap elsewhere isn't ruled out.", "The remaining notes are on the crystal's structure and ground state.", "The gap of an oxide of Zn, Cd, In or tetravalent Sn in r²SCAN is often half the real one."], "structure": {"cell": {"a": 7.184, "c": 5.597}, "sites": [["Mg", "1a", 0, 0, 0], ["Cd", "1b", "1/3", "2/3", 0.4919], ["Cd", "3d", 0.5026, 0.4974, 0.9916], ["Cd", "3d", 0.8376, 0.1624, 0.498], ["O", "1a", 0, 0, 0.3512], ["O", "1b", "1/3", "2/3", 0.8873], ["O", "3d", 0.5019, 0.4981, 0.3877], ["O", "3d", 0.8464, 0.1536, 0.8947]], "relaxed_in": "r²SCAN", "starting_structure": "a calculated one, made by putting other elements into a structure from the Materials Project or the Crystallography Open Database and relaxing it with the learned potential PET-OMat"}, "values": {"trapping_energy_eV": 0.0}, "ground_state": {"method": "r²SCAN", "program": "our DFT code", "energy_above_hull_meV_per_atom": 89, "magnetic_order": "none"}, "notes_on_the_results": {"notes": ["The supercell has 96 atoms, and its images lie 11.2 Å apart. In that cell, at one mean-value k-point, away from Γ, VASP relaxed four starting distortions with PBEsol, in which none bound the hole, and then the likeliest of them with r²SCAN. In r²SCAN, at that k-point, the undistorted cell's highest filled orbital is 77% on O and 23% on Cd, counting only what lies within spheres about the atoms.", "No self-trapped hole was found. From the likeliest starting structure it spread too far to count as localised in both functionals, even when the forces that it exerts on the atoms were artificially increased. So the trapping energy is given as 0. A large polaron, wider than the cell, isn't ruled out.", "A starting distortion around a single atom was calculated for O and Cd, and for no other element. A lower state may have been missed, since the starting structures covered two of the four sites of O and two of the three sites of Cd. The valence-band top is mixed with Cd's 4d levels, which r²SCAN puts too high. That favours a free hole, so a hole that would trap itself may have been missed."]}, "run_times": {"this_property": ["Our DFT code, r²SCAN single point (16 atoms, 48 k-points): 10 s on 4 vCPUs (Intel Xeon).", "Our DFT code, r²SCAN DFPT permittivity and Born charges with their ground state (16 atoms, 36 k-points): 3.5 min on 16 vCPUs (AMD EPYC).", "Our DFT code, r²SCAN DFPT Γ-point phonons with their ground state (16 atoms, 36 k-points): 27 min on 16 vCPUs (AMD EPYC).", "pydefect, finite-size charge corrections, 2 runs: 3 to 4 s each on 4 vCPUs (AMD EPYC)."]}}